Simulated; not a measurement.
{"subject": "A step of wet etching: the Ge–Si bond of Ge(SiH₃)₂(OH)–SiH₃, attacked in water by water, helped by H₃PO₄, with 3 further water molecules", "context": "The cluster is a free molecule that stands for one site of SiGe, with no lattice to hold it. The etchant is met in hot phosphoric acid. Clusters and etchants are crossed systematically, so this needn't be a workable etch, and one step's rate isn't a film's etch rate.", "cluster_smiles": "[OH][Ge:1]([SiH3])([SiH3])[SiH3:2]", "etchant_smiles": "[OH2:3].OP(O)(O)=O", "numbered_atoms": "1 is the centre, 2 leaves it, and 3 or an atom like it attacks. Protons on N, O, S and halogens are free to move, so the names are of the starting forms.", "total_charge": 0, "method": {"search": "A learned potential (OrbMol-v2), with a correction for the solvent that we fitted to DFT, searched at random for the complexes, intermediates and saddles, with protons passing directly or by way of the other molecules. It kept only paths on which the named etchant breaks the named bond, though a water may bind the centre too, and which leave the cluster's other bonds whole. So an attack by another of the molecules, on another bond or on a capping group may be faster. Most of that search ran on a quicker network that we taught to copy the potential, which then refined the lowest. All structures are closed shells, so no path by way of radicals, or of the solid's own electrons and holes, was searched.", "structures_and_vibrations": "B3LYP-D4 in PySCF, in a C-PCM continuum of water with SMD's radii (but at least 2 Å for metals), then converged the lowest candidates, followed each saddle downhill to both its ends by relaxations in short steps, and gave the vibrations, by differences of its forces. Its basis is def2-SVP on H to F, and def2-TZVP on heavier atoms without the main groups' f functions, with diffuse functions on N, chalcogens and halogens. Every structure, vibration and energy here is from DFT or beyond. ", "energies": "Final energies are single points by PySCF, in the def2-TZVPD basis with density fitting, in SMD's continuum of water at 25 °C, with SMD18's radii for Br and I and at least 2 Å for each metal. Elements past Kr have def2's scalar-relativistic core potentials, and there is no other relativity, no spin–orbit coupling and no counterpoise correction. The second continuum is C-PCM, with 1.2 times the van der Waals radii (1.32 Å for H, and at least 2.4 Å for metals) and no surface tensions. The values in a vacuum are on the same structures. There most ions with two or more negative charges don't bind their last electrons, which only the basis holds in. CCSD(T) is a composite estimate of its basis limit in a vacuum, with ωB97M-V's solvation energy added: Hartree–Fock in quadruple zeta, MP2's correlation extrapolated from triple and quadruple zeta (both by PySCF), and Psi4's DLPNO-CCSD(T) less its local MP2 in triple zeta, with its normal cut-offs, but for a tight one on pairs and looser ones on triples. The bases are jun-cc-pV(n+d)Z for H, B to F and Al to Cl, cc-pwCVnZ for the d block, and aug-cc-pwCVnZ less its highest diffuse shell for the heavier p block, with core potentials from Cu on. The d block's outer cores and the heavier p block's d shells are correlated, and other cores are frozen. On 14 small reactions of ours, the local approximation was 0.014 eV (0.6% of their mean size) from canonical CCSD(T) on average, and at most 0.04 eV (3%), and bound every complex a little too weakly.", "charges_and_bond_orders": "Charges, Wiberg's bond orders (both in intrinsic atomic orbitals) and frontier levels are ωB97M-V's in SMD. Atoms are numbered by their lines in that point's own structure, and angles are in degrees.", "free_energies": "A free energy adds to each method's energy the zero-point and thermal terms of a rigid rotor and harmonic oscillator, with Grimme's free-rotor entropy for soft modes, at 1 mol/L. Each state is the lowest arrangement that was found for it, with no symmetry number or entropy of conformers, so values are for one bond. Changes of conformer and of hydrogen bonds, the moves of protons away from an intermediate's centre or within the reactants' and products' complexes, and a metal's uptake of water are all taken to be fast.", "barriers_and_rates": "The barrier is the largest rise in free energy along the path, from the separate reactants, their complex, or any intermediate that is reached before that rise's top. B3LYP-D4, with estimated thermal terms, judges which minima off the path are so reached. But where such a minimum seemed deep enough to raise the barrier, and its way in lay within about 30 kJ/mol of that top, ωB97M-V at 25 °C settles it for all methods. Every method's barrier is along the path that is lowest by ωB97M-V, which needn't be its own lowest. Rates are Eyring's, with no tunnelling or recrossing. The continuum is that of pure water at 25 °C at every temperature, which is a rough stand-in for a hot or concentrated bath, and its own entropy is counted in the energy. Bringing molecules together costs a gas's entropy here, so a barrier from the separate reactants probably grows too fast with temperature, by roughly 15 kJ/mol in 100 K, and these rates give no reliable activation energy."}, "known_errors": "These calculations missed their check against measurements, in every method. On 31 measured rates of molecules in water, ωB97M-V's barriers are 13 kJ/mol (17%) off on average, which is over a hundredfold in rate. It orders 49 of 53 clearly different pairs of molecules' rates rightly, but its differences are about as far off as the measured ones are large. Against 19 etch rates of Si, Ge and their compounds, each taken as one site's barrier, it's 27 kJ/mol (30%) off, and orders only 16 of 21 clear pairs rightly, so it doesn't predict selectivities. Its 22 activation energies are 30 kJ/mol (51%) too low on average. No molecule tested an oxidation, fluoride's attack on Si, or any bond of Si or Ge but Si–O, and nothing tested HfO₂, ZrO₂, a low-k film or any III–V compound but AlN. For bonds of Ge, ωB97M-V rightly makes SiGe slower than Si in TMAH, but with a barrier 40 kJ/mol (46%) too high. That of Ge in H₂O₂ is 57 (83%) too high, which wrongly makes it slower than Si there, though it really etches far faster. Water's own path also runs in such a bath, so a barrier above water's doesn't mean that this etchant slows the step. In our own tests, three new searches in place of the one, with an earlier and less thorough way of following them up, moved 102 barriers by 4 kJ/mol (6%) on average, 13 of them by over 10, and by at most 26. Converging and vibrating the structures again in a triple-zeta basis on every atom moved 21 smaller cases' barriers by 1.2 kJ/mol (1.4%) on average, and by at most 4. The forces leave out the grid's response. Adding it, on a finer grid, moved 34 structures' free energies by 0.3 kJ/mol on average (0.4% of a typical barrier), and by at most 3.", "separate_reactants": {"about": "The zero of every level is the cluster alone at 1 mol/L, and the etchant together with its waters at 1 mol/L, each in the continuum.", "cluster": {"centre": "Ge2", "centre's_charge": 0.33, "centre's_neighbours": [{"atoms": "Ge2–Si5", "group": "SiH₃, which leaves", "length_ang": 2.404, "bond_order": 0.96, "charge": 0.42}, {"atoms": "Ge2–O1", "group": "OH", "length_ang": 1.852, "bond_order": 0.73, "charge": -0.89, "hydrogen_bonds_accepted": 0, "angle_from_the_leaving_atom": 107}, {"atoms": "Ge2–Si3", "group": "SiH₃", "length_ang": 2.396, "bond_order": 0.97, "charge": 0.44, "angle_from_the_leaving_atom": 113}, {"atoms": "Ge2–Si4", "group": "SiH₃", "length_ang": 2.404, "bond_order": 0.96, "charge": 0.42, "angle_from_the_leaving_atom": 113}], "highest_filled_eV": -9.252, "lowest_empty_eV": 0.746}, "etchant_with_its_waters": {"molecules": "H₃PO₄ + 4 H₂O", "highest_filled_eV": -11.133}}, "mechanism": "direct: no adduct of the new group was found to lie on the path", "lowest_path_found": [{"point": "the reactants' complex", "molecules": "GeSi₃H₁₁O⁺ + H₂PO₄⁻ + 4 H₂O", "free_energy_at_25_C_kJ_per_mol": {"ωB97M-V": 20.4, "PBE0-D3(BJ)": 13.5, "r²SCAN-D4": 14.2, "LC-ωPBE-D3(BJ)": 16.9, "ωB97M-V in C-PCM": 24.4}, "energy_without_thermal_terms_by_ωB97M-V_kJ_per_mol": -39.5, "centre": "Ge2", "centre's_charge": 0.27, "centre's_neighbours": [{"atoms": "Ge2–Si5", "group": "SiH₃, which leaves", "length_ang": 2.406, "bond_order": 0.97, "charge": 0.45}, {"atoms": "Ge2–O1", "group": "OH₂", "length_ang": 1.925, "bond_order": 0.6, "charge": -0.69, "hydrogen_bonds_accepted": 0, "angle_from_the_leaving_atom": 106}, {"atoms": "Ge2–Si3", "group": "SiH₃", "length_ang": 2.403, "bond_order": 0.97, "charge": 0.46, "angle_from_the_leaving_atom": 115}, {"atoms": "Ge2–Si4", "group": "SiH₃", "length_ang": 2.399, "bond_order": 0.97, "charge": 0.47, "angle_from_the_leaving_atom": 115}]}, {"point": "saddle 1", "what": "Between the two ends of its descents, Ge2–O13 forms, Ge2–Si5 breaks, H15 moves from O1 to Si5 and H27 moves from O7 to O1.", "unstable_mode_per_cm": "506i", "that_mode_mostly_changes": ["Si5–H15", "O1–H15"], "free_energy_at_25_C_kJ_per_mol": {"ωB97M-V": 174.2, "PBE0-D3(BJ)": 162.8, "r²SCAN-D4": 160.1, "LC-ωPBE-D3(BJ)": 177.9, "ωB97M-V in C-PCM": 181.6}, "energy_without_thermal_terms_by_ωB97M-V_kJ_per_mol": 133.2, "centre": "Ge2", "centre's_charge": 0.75, "centre's_neighbours": [{"atoms": "Ge2–Si5", "group": "SiH₃, which leaves", "length_ang": 3.545, "bond_order": 0.1, "charge": -0.14}, {"atoms": "Ge2–O1", "group": "OH₂", "length_ang": 1.911, "bond_order": 0.58, "charge": -0.7, "hydrogen_bonds_accepted": 1, "angle_from_the_leaving_atom": 61}, {"atoms": "Ge2–Si3", "group": "SiH₃", "length_ang": 2.407, "bond_order": 0.94, "charge": 0.47, "angle_from_the_leaving_atom": 80}, {"atoms": "Ge2–Si4", "group": "SiH₃", "length_ang": 2.406, "bond_order": 0.95, "charge": 0.48, "angle_from_the_leaving_atom": 84}, {"atoms": "Ge2–O13", "group": "OH₂", "length_ang": 1.884, "bond_order": 0.65, "charge": -0.69, "hydrogen_bonds_accepted": 0, "angle_from_the_leaving_atom": 157}], "other_changing_bonds": [{"atoms": "O1–H15", "length_ang": 1.104, "bond_order": 0.52}, {"atoms": "O1–H27", "length_ang": 1.059, "bond_order": 0.6}, {"atoms": "Si5–H15", "length_ang": 2.042, "bond_order": 0.34}, {"atoms": "O7–H27", "length_ang": 1.434, "bond_order": 0.23}]}, {"point": "the products' complex", "molecules": "GeSi₂H₈O₂ + H₃PO₄ + SiH₄ + 3 H₂O", "free_energy_at_25_C_kJ_per_mol": {"ωB97M-V": 3.2, "PBE0-D3(BJ)": 16.7, "r²SCAN-D4": 4.6, "LC-ωPBE-D3(BJ)": 10.7, "ωB97M-V in C-PCM": 7.0}, "energy_without_thermal_terms_by_ωB97M-V_kJ_per_mol": -52.3, "centre": "Ge2", "centre's_charge": 0.81, "centre's_neighbours": [{"atoms": "Ge2–Si5", "group": "SiH₄, which leaves", "length_ang": 7.133, "bond_order": 0, "charge": 0.57}, {"atoms": "Ge2–O1", "group": "OH", "length_ang": 1.838, "bond_order": 0.73, "charge": -0.82, "hydrogen_bonds_accepted": 1}, {"atoms": "Ge2–Si3", "group": "SiH₃", "length_ang": 2.398, "bond_order": 0.96, "charge": 0.45}, {"atoms": "Ge2–Si4", "group": "SiH₃", "length_ang": 2.408, "bond_order": 0.94, "charge": 0.44}, {"atoms": "Ge2–O13", "group": "OH", "length_ang": 1.84, "bond_order": 0.72, "charge": -0.83, "hydrogen_bonds_accepted": 1}]}], "barrier": {"at_25_C_kJ_per_mol": {"ωB97M-V": 174.2, "PBE0-D3(BJ)": 162.8, "r²SCAN-D4": 160.1, "LC-ωPBE-D3(BJ)": 177.9, "ωB97M-V in C-PCM": 181.6}, "range_over_the_methods_kJ_per_mol": 21.5, "that_range_as_percent_of_ωB97M-V's_barrier": 12, "by_ωB97M-V_it_runs": "from the separate reactants to saddle 1", "its_parts_by_ωB97M-V_kJ_per_mol": {"energy_in_a_vacuum": 126.7, "the_continuum": 6.4, "zero_point_energy": -13.7, "thermal_enthalpy": -0.9, "minus_T_times_entropy": 55.7}, "the_same_rise_by_the_structures'_B3LYP-D4_kJ_per_mol": 161.6}, "rates": [{"celsius": 25, "barrier_by_ωB97M-V_kJ_per_mol": 174.2, "log10_of_the_rate_per_second_with_1_mol_per_L_of_etchant": {"ωB97M-V": -17.7, "PBE0-D3(BJ)": -15.7, "r²SCAN-D4": -15.3, "LC-ωPBE-D3(BJ)": -18.4, "ωB97M-V in C-PCM": -19.0}, "log10_of_the_dilute_rate_constant_from_the_separate_reactants_by_ωB97M-V_L_per_mol_s": -17.7}, {"celsius": 80, "barrier_by_ωB97M-V_kJ_per_mol": 185.1, "log10_of_the_rate_per_second_with_1_mol_per_L_of_etchant": {"ωB97M-V": -14.5, "PBE0-D3(BJ)": -12.8, "r²SCAN-D4": -12.4, "LC-ωPBE-D3(BJ)": -15.1, "ωB97M-V in C-PCM": -15.6}}, {"celsius": 160, "barrier_by_ωB97M-V_kJ_per_mol": 201.1, "log10_of_the_rate_per_second_with_1_mol_per_L_of_etchant": {"ωB97M-V": -11.3, "PBE0-D3(BJ)": -9.9, "r²SCAN-D4": -9.6, "LC-ωPBE-D3(BJ)": -11.7, "ωB97M-V in C-PCM": -12.2}}], "other_minima": [{"point": "intermediate 1", "what": "an adduct", "molecules": "GeSi₃H₁₃PO₅ + 4 H₂O", "free_energy_at_25_C_kJ_per_mol": {"ωB97M-V": 12.1, "PBE0-D3(BJ)": 21.4, "r²SCAN-D4": 24.3, "LC-ωPBE-D3(BJ)": 12.5, "ωB97M-V in C-PCM": 11.5}, "energy_without_thermal_terms_by_ωB97M-V_kJ_per_mol": -40.9, "centre": "Ge2", "centre's_charge": 0.27, "centre's_neighbours": [{"atoms": "Ge2–Si5", "group": "SiH₃, which leaves", "length_ang": 2.402, "bond_order": 0.97, "charge": 0.45}, {"atoms": "Ge2–O1", "group": "OH₂", "length_ang": 2.459, "bond_order": 0.19, "charge": -0.76, "hydrogen_bonds_accepted": 0, "angle_from_the_leaving_atom": 84}, {"atoms": "Ge2–Si3", "group": "SiH₃", "length_ang": 2.393, "bond_order": 0.97, "charge": 0.46, "angle_from_the_leaving_atom": 124}, {"atoms": "Ge2–Si4", "group": "SiH₃", "length_ang": 2.392, "bond_order": 0.97, "charge": 0.47, "angle_from_the_leaving_atom": 117}, {"atoms": "Ge2–O9", "group": "O(P)", "length_ang": 2.012, "bond_order": 0.45, "charge": -0.97, "hydrogen_bonds_accepted": 0, "angle_from_the_leaving_atom": 99}]}], "net_reaction": {"about": "That bond's reaction with the neutral reagent, between separate molecules in the continuum with no explicit water, each at 1 mol/L but for water, which is pure. Against eight measured equilibria, ωB97M-V's net reactions are 28 kJ/mol (109%) too favourable for the four in which HF replaces a borate's OH, and 6 (47%) off on average for the rest.", "smiles": "O + [OH][Ge]([SiH3])([SiH3])[SiH3] >> [OH][Ge]([OH])([SiH3])[SiH3] + [SiH4]", "free_energy_at_25_C_kJ_per_mol": {"ωB97M-V": -26.0, "PBE0-D3(BJ)": -9.1, "r²SCAN-D4": -21.6, "LC-ωPBE-D3(BJ)": -15.9, "CCSD(T)": -18.8, "ωB97M-V in C-PCM": -27.4}, "energy_without_thermal_terms_by_ωB97M-V_kJ_per_mol": -8.1}, "other_saddles_or_held_points": {"about": "These are the structures' own B3LYP-D4 energies, with no thermal terms, above the reactants' complex. None is on the paths above.", "list": [{"between": ["the reactants' complex", "intermediate 1"], "is_a_saddle": true, "energy_kJ_per_mol": 41.0, "changing_bonds_ang": ["O–H 1.27", "Ge–O 2.53", "O–H 1.15"]}, {"between": ["an intermediate with the bond broken and nothing in its place", "an intermediate with the bond broken and nothing in its place"], "is_a_saddle": true, "energy_kJ_per_mol": 144.0, "changing_bonds_ang": ["O–H 1.30", "O–H 1.13"]}, {"between": ["the products' complex", "an intermediate with the bond broken and a new group on the centre"], "is_a_saddle": true, "energy_kJ_per_mol": 163.9, "changing_bonds_ang": ["O–H 1.13", "Si–H 1.96", "O–H 1.02"]}, {"between": ["the reactants' complex", "an intermediate with the bond broken and a new group on the centre"], "is_a_saddle": true, "energy_kJ_per_mol": 172.9, "changing_bonds_ang": ["Ge–Si 3.82"]}, {"between": ["the reactants' complex", "an intermediate with the bond broken and nothing in its place"], "is_a_saddle": true, "energy_kJ_per_mol": 176.2, "changing_bonds_ang": ["Ge–Si 2.72", "Si–H 1.74", "O–H 1.46"]}, {"between": ["an intermediate with the bond broken and a new group on the centre", "an intermediate with the bond broken and a new group on the centre"], "is_a_saddle": false, "energy_kJ_per_mol": 189.6, "changing_bonds_ang": ["Ge–O 3.46"]}, {"between": ["the products' complex", "an intermediate with the bond broken and a new group on the centre"], "is_a_saddle": true, "energy_kJ_per_mol": 191.2, "changing_bonds_ang": ["O–H 1.19", "O–H 1.39", "Si–H 1.89", "O–H 1.08"]}]}, "starts_in_the_search": 8957, "series": ["Ge–SiH₃, with OH or SiH₃ on the centre, in which what changes is the number of SiH₃ groups on the centre", "Ge(OH)–SiH₃, with SiH₃ or GeH₃ on the centre, in which what changes is the number of GeH₃ groups on the centre", "M(OH) with three M′H₃ groups, one of which leaves, in which what changes is the elements M and M′", "Ge(SiH₃)₂(OH)–SiH₃ with each etchant"], "structures_ang": {"the separate cluster": ["O 1.787 0.954 -0.810", "Ge 0.280 0.121 -0.129", "Si 0.754 -2.191 -0.544", "Si 0.159 0.656 2.212", "Si -1.613 0.937 -1.366", "H 1.730 1.917 -0.717", "H 2.006 -2.586 0.151", "H -0.370 -3.017 -0.034", "H 0.911 -2.425 -2.002", "H 1.381 0.179 2.909", "H 0.044 2.127 2.390", "H -1.032 0.000 2.812", "H -1.741 2.407 -1.185", "H -2.851 0.278 -0.875", "H -1.443 0.642 -2.812"], "the reactants' complex": ["O -1.087 -1.711 1.385", "Ge 0.592 -2.620 1.133", "Si 1.965 -1.585 2.812", "Si -0.054 -4.886 1.584", "Si 1.248 -2.168 -1.137", "O -1.200 4.805 -0.848", "O -1.238 1.162 -0.623", "P -0.537 1.589 0.647", "O 1.027 1.714 0.389", "O -1.036 3.029 1.099", "O -0.713 0.691 1.851", "O -0.894 2.814 -2.697", "O 1.733 2.697 -1.957", "O -2.461 -1.220 -0.731", "H -1.668 -1.676 0.546", "H 2.521 -0.305 2.314", "H 1.145 -1.352 4.026", "H 3.071 -2.524 3.123", "H -0.549 -4.989 2.979", "H 1.131 -5.761 1.401", "H -1.126 -5.284 0.638", "H 1.469 -0.716 -1.325", "H 0.197 -2.648 -2.068", "H 2.512 -2.909 -1.382", "H -0.426 5.388 -0.874", "H -1.115 4.224 -1.642", "H -0.942 -0.685 1.622", "H 1.295 2.108 -0.499", "H -1.080 3.720 0.365", "H -1.119 2.122 -2.018", "H -1.379 2.593 -3.506", "H 2.096 3.593 -1.882", "H 0.856 2.807 -2.397", "H -2.197 -1.694 -1.535", "H -2.036 -0.321 -0.793"], "saddle 1": ["O -0.578 0.243 -0.692", "Ge 0.200 -1.496 -0.549", "Si -1.481 -2.973 0.338", "Si 1.588 -1.736 -2.499", "Si -2.382 -0.979 -2.923", "O 0.921 3.641 1.584", "O -1.651 1.019 1.420", "P -0.990 0.846 2.767", "O -0.454 2.238 3.293", "O -2.062 0.443 3.882", "O 0.074 -0.223 2.853", "O 3.173 0.564 0.319", "O 1.320 -1.083 0.908", "O 1.351 2.257 -0.752", "H -1.307 -0.015 -1.479", "H -2.531 -2.133 0.954", "H -0.840 -3.853 1.344", "H -2.013 -3.763 -0.795", "H 2.961 -2.065 -2.047", "H 1.558 -0.444 -3.220", "H 1.019 -2.830 -3.314", "H -2.747 -0.038 -4.049", "H -3.747 -1.486 -2.518", "H -1.872 -2.164 -3.712", "H 1.807 3.828 1.933", "H 1.074 3.166 0.730", "H -1.058 0.568 0.195", "H 0.089 2.768 2.617", "H 1.444 2.753 -1.580", "H 2.643 1.245 -0.167", "H 3.798 0.201 -0.329", "H 0.796 -0.697 1.759", "H 2.103 -0.446 0.689", "H -2.832 1.035 3.937", "H 0.627 1.608 -0.898"], "the products' complex": ["O 0.558 0.388 -2.023", "Ge 1.726 1.511 -1.155", "Si 3.898 0.708 -1.776", "Si 0.955 3.778 -1.410", "Si -1.799 -2.455 3.611", "O -1.980 1.120 -1.328", "O 0.613 -3.765 0.567", "P 0.536 -2.321 0.254", "O -0.826 -1.625 0.655", "O 0.730 -2.070 -1.287", "O 1.622 -1.512 1.050", "O -2.702 -1.505 -1.095", "O 1.577 1.041 0.618", "O -1.080 1.085 1.263", "H -0.382 0.668 -1.888", "H 4.923 1.451 -1.002", "H 4.099 0.930 -3.228", "H 3.964 -0.739 -1.462", "H 0.696 4.035 -2.847", "H -0.289 3.950 -0.622", "H 2.008 4.694 -0.909", "H -2.454 -1.179 3.234", "H -0.327 -2.295 3.609", "H -2.237 -2.826 4.983", "H -2.619 -0.538 -1.278", "H -2.434 1.901 -1.678", "H -2.202 -3.532 2.677", "H -1.048 0.104 1.251", "H 0.654 -1.096 -1.593", "H -3.589 -1.626 -0.723", "H -1.587 -1.666 -0.028", "H 0.676 1.249 0.967", "H 1.633 -0.503 0.887", "H -1.785 1.306 -0.379", "H -1.528 1.331 2.086"], "intermediate 1": ["O 1.348 -2.803 -0.443", "Ge 0.735 -0.425 -0.542", "Si 1.719 -0.159 1.622", "Si 2.159 -0.275 -2.459", "Si -1.489 -1.257 -0.906", "O -2.216 0.442 2.760", "O -0.171 3.699 0.323", "P -0.844 2.421 -0.372", "O 0.372 1.549 -0.682", "O -1.478 2.926 -1.727", "O -1.922 1.821 0.460", "O -0.230 -3.822 1.464", "O -1.069 -1.976 3.272", "O 0.187 3.383 -3.698", "H -1.440 -1.086 3.043", "H 2.995 0.582 1.442", "H 2.003 -1.455 2.283", "H 0.816 0.655 2.470", "H 3.304 0.616 -2.137", "H 1.385 0.336 -3.571", "H 2.676 -1.597 -2.888", "H -2.251 -1.383 0.356", "H -1.397 -2.589 -1.553", "H -2.187 -0.325 -1.825", "H -2.042 0.944 1.924", "H -2.005 1.063 3.473", "H -0.803 4.388 0.591", "H 0.811 -3.229 0.280", "H -0.819 3.125 -2.466", "H -1.029 -4.217 1.084", "H -0.373 -1.801 3.921", "H 2.275 -2.954 -0.203", "H -0.556 -3.120 2.085", "H 0.914 3.974 -3.443", "H 0.622 2.548 -3.938"]}, "run_times": ["search by a learned potential (OrbMol-v2) plus a model of solvation (35 atoms): 726 s on 32 vCPUs (AMD EPYC).", "convergence of saddles, with the descents to their ends, by B3LYP-D4 in C-PCM water, in PySCF, 11 runs (35 atoms): 198 to 5,312 s each on 16 vCPUs (AMD EPYC, Intel Xeon).", "relaxation of the lowest candidates by B3LYP-D4 in C-PCM water, in PySCF, 3 runs (35 atoms): 962 to 1,051 s each on 16 vCPUs (AMD EPYC, Intel Xeon).", "vibrations by B3LYP-D4 in C-PCM water, in PySCF, 4 runs (35 atoms): 1,739 to 2,431 s each on 32 vCPUs (AMD EPYC, Intel Xeon).", "def2-TZVPD single points in PySCF, in four functionals in SMD water, and in ωB97M-V also in C-PCM and a vacuum, 6 runs (35 atoms): 1,104 to 1,656 s each on 8 vCPUs (AMD EPYC, Intel Xeon).", "search by a learned potential (OrbMol-v2) plus a model of solvation, 3 runs (13 to 20 atoms): 30 to 636 s each on 16 vCPUs (AMD EPYC, Intel Xeon).", "relaxation of the lowest candidates by B3LYP-D4 in C-PCM water, in PySCF, 4 runs (3 to 15 atoms): 15 to 128 s each on 4 vCPUs (AMD EPYC).", "vibrations by B3LYP-D4 in C-PCM water, in PySCF, 3 runs (13 to 20 atoms): 110 to 343 s each on 16 vCPUs (AMD EPYC, Intel Xeon).", "relaxation of the lowest candidates by B3LYP-D4 in C-PCM water, in PySCF (20 atoms): 182 s on 8 vCPUs (AMD EPYC).", "search by a learned potential (OrbMol-v2) plus a model of solvation, 2 runs (3 to 5 atoms): 10 to 16 s each on 4 vCPUs (AMD EPYC).", "vibrations by B3LYP-D4 in C-PCM water, in PySCF, 2 runs (3 to 5 atoms): 7 to 13 s each on 4 vCPUs (AMD EPYC).", "def2-TZVPD single points in PySCF, in four functionals in SMD water, and in ωB97M-V also in C-PCM and a vacuum, 5 runs (3 to 20 atoms): 18 to 464 s each on 4 vCPUs (AMD EPYC, Intel Xeon)."]}